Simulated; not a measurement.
{"formula": "CoP3", "space_group": "Im-3", "property": "point defect", "of": {"defect": "N on P's site"}, "method": {"name": "r²SCAN supercell at one k-point, searched from several starting structures in PBEsol, corrected for its size, and set against HSE06's band edges", "program": "VASP 6.6.1, with our DFT code for the band edges and the permittivity, and pydefect 0.10.1 for the correction", "known_error": "This sort of defect wasn't checked systematically, but donors' levels deeper than 0.1 eV were 0.4 eV from measured ones on average, and anion vacancies' 0.6 eV; formation energies were 0.5 eV off for Schottky and Frenkel pairs, nearly all in halides, and a like calculation of neutral oxygen vacancies was 0.8 eV off; those tests had no host whose gap r²SCAN closes."}, "notes": ["Charges from +2 to −2 were calculated, in a supercell of 64 atoms whose images lie 10.9 Å apart. There, at one mean-value k-point, away from Γ, VASP relaxed 15 defect structures with PBEsol, and then, with r²SCAN, the best at each charge that the defect held. A relaxation stops, often at its first step in the second functional, once it is predicted to gain under 4 meV more in the first or 8 meV in the second, and that gain is counted. One that runs out of steps may have up to 50 meV left. The size correction (after Kumagai and Oba) uses a static permittivity of 16.8, from our DFT code's perturbation theory with r²SCAN. That functional gives this crystal next to no gap, so the permittivity is a rough one, from a coarse k-mesh that avoids the points of high symmetry, and with the response to a field in HSE06.", "N₂ is taken as no richer than at 1000 K and 1 bar, and all else is at 0 K.", "An electron that might trap itself beside it wasn't sought. Only the nearest neighbours are listed, so longer bonds may be left out. HSE06 may make the gap of a non-magnetic compound of Co far too wide, as it does pyrite's by over 1 eV, so levels may lie nearer one edge or both than is given. The edges' error also passes into the formation energies of charged states, and of those with a shallow or localised carrier."], "caution": "Some of these results are doubtful; see the notes after them.", "structure": {"cell": {"a": 7.69}, "sites": [["Co", "8c", 0.25, 0.25, 0.25], ["P", "24g", 0, 0.1455, 0.3478]], "relaxed_in": "r²SCAN", "starting_structure": "a measured one from the Crystallography Open Database"}, "values": {"host_band_gap_eV": 0.19, "stable_charges": [0], "transition_levels": [], "formation_energy_with_fermi_level_at_valence_band_top_eV": {"0": 2.71}, "formation_energy_with_fermi_level_in_mid_gap_eV": 2.71, "growth_for_these_energies": {"favours_the_defect": "most", "chemical_potentials_from_elements_at_0_K_eV": {"N": -1.03, "P": -0.49}, "in_equilibrium_with": ["N₂ gas at 1000 K and 1 bar", "solid CoP₂ from the Materials Project"]}}, "ground_state": {"method": "r²SCAN", "program": "our DFT code", "energy_above_hull_meV_per_atom": 0, "magnetic_order": "none"}, "notes_on_the_results": {"notes": ["Aligned by the mean electrostatic potential, HSE06's valence-band top lies 0.15 eV below r²SCAN's, and its conduction-band bottom 0.15 eV above r²SCAN's, whose bands overlap by 0.11 eV with the supercell's settings. Since its bands meet or nearly do, r²SCAN's edges needn't be the same states as HSE06's, so whatever rests on them is rough. Unless it is said below, a deep level stays put while those edges move, so its depth changes by that edge's shift.", "The defect is neutral at every Fermi level, with no level in the gap.", "At a charge of 0, it has 2 P at 1.83 to 1.90 Å and 2 Co at 2.32 Å, where P had 2 Co at 2.22 Å and 2 P at 2.24 to 2.34 Å, and lies 0.3 Å off the site.", "The remaining notes are on the crystal's structure and ground state.", "The ground state's bands, in r²SCAN, touch or overlap only slightly, and that functional can close a real gap."]}, "run_times": {"this_property": ["Our DFT code, r²SCAN single point (16 atoms, 4×4×4 k-mesh): 7 s on 4 vCPUs (AMD EPYC).", "Our DFT code, HSE06 single point with band energies, 2 runs (16 atoms, 4×4×4 k-mesh): 35 s (bands at 1 k-point) and 47 s (bands at 2 k-points) on 16 vCPUs (AMD EPYC).", "Our DFT code, r²SCAN single point with band energies (16 atoms, 5×5×5 k-mesh, bands at 4 k-points): 6 s on 4 vCPUs (AMD EPYC).", "Our DFT code, r²SCAN DFPT permittivity and Born charges with their ground state (16 atoms, 32 k-points): 5.9 min on 4 vCPUs (AMD EPYC).", "Our DFT code, HSE06 DFPT permittivity and Born charges with their ground state (16 atoms, 32 k-points): 19 min on 16 vCPUs (AMD EPYC).", "Our DFT code, r²SCAN DFPT Γ-point phonons with their ground state (16 atoms, 32 k-points): 17 min on 16 vCPUs (AMD EPYC).", "pydefect, finite-size charge corrections, 12 runs: 2 to 5 s each on 4 vCPUs, summing to 37 s.", "Its runs, timed or not, include those on the perfect crystal, and any on an element, but not those behind its hull of competing phases."]}}